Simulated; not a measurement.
{"formula": "Rb3InSb2", "space_group": "Ibam", "property": "orbital make-up of the electronic states", "method": {"name": "r²SCAN+rVV10, with Löwdin's projections of the states", "program": "our DFT code", "known_error": "In our tests on 61 crystals, our DFT code and VASP agreed within 0.05 eV on a centre and 1 point on a share nine times in ten, but another choice of orbitals often changes a share by 10 to 60% of itself, and typically moves a centre by 0.1 eV, or by 0.3 for an early metal's d and 0.7 for a metal's p."}, "notes": ["Our DFT code projects the states on free atoms' orbitals, made orthogonal by Löwdin's method, and our own script averages over energy, so counts and shares are approximate.", "A shell's centre is the mean energy of the middle 80% of its filled states, over all its element's atoms, and its marks are the means around their 10% and 90% points. Its count includes its share of the bonds, so a formally empty shell has one too.", "Energies are from the valence-band top, and states are counted down to −17 eV. A shell may have gaps between its marks, so its centre is a mean and needn't be a level. Weight in a distant band can pull a mark far out, and the centre too.", "The shares of the highest filled and the lowest empty state are means over any states that are degenerate with them. Those within 0.3 eV can differ, since a flatter band nearby can outweigh that state.", "These states are calculated without spin–orbit coupling, which would split In 5p, Rb 4p and Sb 5p.", "The remaining notes are on the crystal's structure and ground state.", "Without spin–orbit coupling, a narrow gap in r²SCAN+rVV10 of a compound of Sb, Te, Hg or Tl can be too wide as well as too narrow."], "caution": "Some of these results are doubtful; see the notes after them.", "values": {"filled_shells": {"Rb 4p": {"electrons_per_atom": 6.0, "centre_eV": -12.07, "lower_mark_eV": -12.3, "upper_mark_eV": -11.9}, "In 5s": {"electrons_per_atom": 1.2, "centre_eV": -5.21, "lower_mark_eV": -9.0, "upper_mark_eV": -4.0}, "In 5p": {"electrons_per_atom": 1.9, "centre_eV": null, "lower_mark_eV": null, "upper_mark_eV": -0.9}, "Sb 5s": {"electrons_per_atom": 1.7, "centre_eV": -8.06, "lower_mark_eV": -9.0, "upper_mark_eV": -5.2}, "Sb 5p": {"electrons_per_atom": 4.2, "centre_eV": -1.01, "lower_mark_eV": -3.4, "upper_mark_eV": -0.2}}, "shares_within_0.3_eV_of_the_valence_band_top_percent": {"Sb 5p": 91, "In 5p": 1, "the rest": 7}, "shares_within_0.3_eV_of_the_conduction_band_bottom_percent": {"Sb 5p": 24, "In 5s": 22, "Sb 5s": 6, "In 5p": 4, "the rest": 45}, "shares_of_the_highest_filled_state_percent": {"Sb 5p": 95, "the rest": 5}, "shares_of_the_lowest_empty_state_percent": {"Sb 5s": 27, "Sb 5p": 5, "In 5s": 3, "the rest": 66}}, "structure": {"cell": {"a": 8.617, "b": 15.709, "c": 7.529}, "sites": [["Rb", "4a", 0, 0, 0.25], ["Rb", "8j", 0.2081, 0.3264, 0], ["In", "4b", 0.5, 0, 0.25], ["Sb", "8j", 0.1881, 0.5978, 0]], "relaxed_in": "r²SCAN+rVV10", "starting_structure": "a calculated one, made by putting other elements into a structure from the Materials Project or the Crystallography Open Database and relaxing it with the learned potential PET-OMat"}, "ground_state": {"method": "r²SCAN+rVV10", "program": "our DFT code", "energy_above_hull_meV_per_atom": 0, "magnetic_order": "none"}, "notes_on_the_results": {"notes": ["Part of In 5p lies far down, among the s bands, which pull its lower mark down to −8.7 eV, and can pull its centre too, which comes out at −3.25 eV, so neither is given as a value.", "The highest energy at which Rb 4p holds most of the states is −11.76 eV, and the next band begins 2.45 eV above that.", "The rest of the states lies in shells that aren't named, such as most elements' outer s, or in no orbital, as between the atoms. At the conduction-band bottom it is so large that the named shells are a poor description. Most metals' empty p shells aren't projected on, so their neighbours' counts and shares take in part of that weight."]}, "run_times": {"this_property": ["Our DFT code, r²SCAN+rVV10 single point with density of states (12 atoms, 5×5×5 k-mesh, 8×8×8 k-mesh for the density of states): 30 s on 16 vCPUs (AMD EPYC)."]}}